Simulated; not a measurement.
{"formula": "Na2Be4(B2O5)(BO3)2", "space_group": "P1", "property": "relaxed structure and ground state", "method": {"name": "PBE", "program": "dft", "in_general": "The crystal is relaxed with density functional theory in a plane-wave PAW code, using PBE, a GGA functional, with spin. DFT starts from a learned potential's guess (PET-MAD or PET-OMat) where that lies near the starting structure, and from the starting structure too where the guess goes far. A few collinear magnetic orders are tried wherever a moment survives, and the relaxation keeps the starting symmetry unless such an order lowers it. All this is at 0 K, for perfectly ordered crystals, without zero-point energy, spin–orbit coupling, a Hubbard U or long-range dispersion forces."}, "structure": {"cell": {"a": 8.906, "b": 12.928, "c": 15.379, "alpha": 89.98, "beta": 89.97, "gamma": 69.78}, "sites": [["Na", "1a", 0, 0, 0], ["Na", "1a", -0.0019, 0.5074, 0.6591], ["Na", "1a", 0.0209, 0.44, 0.2], ["Na", "1a", 0.026, 0.9545, 0.531], ["Na", "1a", 0.1124, 0.5414, 0.9009], ["Na", "1a", 0.1178, 0.9868, 0.7599], ["Na", "1a", 0.1214, 0.4711, 0.4333], ["Na", "1a", 0.176, 0.9159, 0.2936], ["Na", "1a", 0.4744, 0.0309, 0.7916], ["Na", "1a", 0.5189, 0.4905, 0.9362], ["Na", "1a", 0.5233, 0.9639, 0.2563], ["Na", "1a", 0.5245, 0.4217, 0.4032], ["Na", "1a", 0.6206, 0.0096, 0.0376], ["Na", "1a", 0.6228, 0.5101, 0.6951], ["Na", "1a", 0.64, 0.97, 0.5095], ["Na", "1a", 0.6557, 0.4404, 0.1567], ["Be", "1a", 0.0317, 0.7942, 0.885], ["Be", "1a", 0.0325, 0.2684, 0.058], ["Be", "1a", 0.0402, 0.2756, 0.5497], ["Be", "1a", 0.056, 0.7483, 0.39], ["Be", "1a", 0.096, 0.1894, 0.887], ["Be", "1a", 0.102, 0.6887, 0.0529], ["Be", "1a", 0.1045, 0.1568, 0.3937], ["Be", "1a", 0.1094, 0.6638, 0.5585], ["Be", "1a", 0.2887, 0.298, 0.8037], ["Be", "1a", 0.2993, 0.7808, 0.6345], ["Be", "1a", 0.3061, 0.2595, 0.3062], ["Be", "1a", 0.3115, 0.7746, 0.1424], ["Be", "1a", 0.3289, 0.1843, 0.6421], ["Be", "1a", 0.3308, 0.7004, 0.8061], ["Be", "1a", 0.3313, 0.1804, 0.1346], ["Be", "1a", 0.352, 0.6582, 0.3006], ["Be", "1a", 0.5304, 0.283, 0.0596], ["Be", "1a", 0.5367, 0.7902, 0.8937], ["Be", "1a", 0.5414, 0.2595, 0.5536], ["Be", "1a", 0.5461, 0.7596, 0.3871], ["Be", "1a", 0.5897, 0.1931, 0.8924], ["Be", "1a", 0.6043, 0.673, 0.0498], ["Be", "1a", 0.6077, 0.6805, 0.5577], ["Be", "1a", 0.6141, 0.1537, 0.3857], ["Be", "1a", 0.7898, 0.2953, 0.8084], ["Be", "1a", 0.8044, 0.7683, 0.1441], ["Be", "1a", 0.8048, 0.7878, 0.636], ["Be", "1a", 0.811, 0.26, 0.3039], ["Be", "1a", 0.8263, 0.6985, 0.8033], ["Be", "1a", 0.8312, 0.1714, 0.1367], ["Be", "1a", 0.8327, 0.1912, 0.6445], ["Be", "1a", 0.8489, 0.6613, 0.3096], ["B", "1a", 0.0598, 0.2405, 0.7218], ["B", "1a", 0.0696, 0.7283, 0.7219], ["B", "1a", 0.0747, 0.2015, 0.2231], ["B", "1a", 0.0787, 0.7137, 0.2218], ["B", "1a", 0.3017, 0.248, 0.972], ["B", "1a", 0.3049, 0.4855, 0.0902], ["B", "1a", 0.3097, 0.7484, 0.9733], ["B", "1a", 0.3125, 0.9871, 0.9336], ["B", "1a", 0.3135, 0.4646, 0.2595], ["B", "1a", 0.3193, 0.9749, 0.1044], ["B", "1a", 0.3283, 0.9811, 0.6039], ["B", "1a", 0.3261, 0.2104, 0.4718], ["B", "1a", 0.329, 0.7129, 0.4722], ["B", "1a", 0.3374, 0.9619, 0.4336], ["B", "1a", 0.3385, 0.4907, 0.7624], ["B", "1a", 0.3431, 0.4638, 0.5903], ["B", "1a", 0.5635, 0.7457, 0.7218], ["B", "1a", 0.564, 0.2326, 0.7238], ["B", "1a", 0.5709, 0.2116, 0.2216], ["B", "1a", 0.5849, 0.6995, 0.2207], ["B", "1a", 0.7988, -0.0058, 0.8492], ["B", "1a", 0.8067, 0.2402, 0.9729], ["B", "1a", 0.8144, 0.7414, 0.9728], ["B", "1a", 0.8138, 0.476, 0.5148], ["B", "1a", 0.8159, 0.2237, 0.4722], ["B", "1a", 0.8166, 0.9888, 0.6799], ["B", "1a", 0.8164, 0.4621, 0.3476], ["B", "1a", 0.8221, 0.7249, 0.4716], ["B", "1a", 0.8313, 0.9691, 0.1799], ["B", "1a", 0.8366, 0.4911, 0.8442], ["B", "1a", 0.8394, 0.473, 0.0135], ["B", "1a", 0.8594, 0.9556, 0.3502], ["O", "1a", 0.0017, 0.7149, 0.1441], ["O", "1a", 0.0063, 0.1864, 0.3002], ["O", "1a", 0.0096, 0.6981, 0.2991], ["O", "1a", 0.188, 0.027, 0.4081], ["O", "1a", 0.1983, 0.5343, 0.5622], ["O", "1a", 0.2066, 0.2545, 0.7213], ["O", "1a", 0.2089, 0.5618, 0.0346], ["O", "1a", 0.2111, 0.7494, 0.721], ["O", "1a", 0.208, 0.0614, 0.8789], ["O", "1a", 0.2154, 0.2251, 0.222], ["O", "1a", 0.2192, 0.262, 0.8948], ["O", "1a", 0.2262, 0.2423, 0.0493], ["O", "1a", 0.2248, 0.7302, 0.2241], ["O", "1a", 0.2282, 0.7588, 0.895], ["O", "1a", 0.2287, 0.7577, 0.0509], ["O", "1a", 0.2401, 0.7295, 0.5483], ["O", "1a", 0.2401, 0.2291, 0.5484], ["O", "1a", 0.2481, 0.4788, 0.1751], ["O", "1a", 0.2435, 0.2175, 0.3946], ["O", "1a", 0.2505, 0.9119, 0.6304], ["O", "1a", 0.2606, 0.4267, 0.7976], ["O", "1a", 0.2607, 0.9778, 0.0189], ["O", "1a", 0.255, 0.705, 0.3948], ["O", "1a", 0.2838, 0.3885, 0.3127], ["O", "1a", 0.3025, 0.8991, 0.1614], ["O", "1a", 0.3544, 0.0565, 0.658], ["O", "1a", 0.3745, 0.5688, 0.8106], ["O", "1a", 0.3906, 0.0492, 0.1282], ["O", "1a", 0.3898, 0.9714, 0.5185], ["O", "1a", 0.3937, 0.474, 0.6759], ["O", "1a", 0.3972, 0.5287, 0.2881], ["O", "1a", 0.4419, 0.8893, 0.3777], ["O", "1a", 0.443, 0.3866, 0.5369], ["O", "1a", 0.4531, 0.4139, 0.0661], ["O", "1a", 0.4626, 0.2353, 0.9738], ["O", "1a", 0.4599, 0.9205, 0.9063], ["O", "1a", 0.473, 0.7253, 0.9709], ["O", "1a", 0.4843, 0.7463, 0.7991], ["O", "1a", 0.4874, 0.2253, 0.8013], ["O", "1a", 0.4862, 0.7072, 0.4732], ["O", "1a", 0.4893, 0.2192, 0.1446], ["O", "1a", 0.4905, 0.1877, 0.4726], ["O", "1a", 0.4962, 0.2146, 0.647], ["O", "1a", 0.4976, 0.7226, 0.6458], ["O", "1a", 0.5038, 0.1904, 0.2973], ["O", "1a", 0.5074, 0.6969, 0.1435], ["O", "1a", 0.51, 0.6966, 0.2988], ["O", "1a", 0.6907, 0.5434, 0.0359], ["O", "1a", 0.6939, 0.0641, 0.9061], ["O", "1a", 0.7046, 0.2555, 0.7234], ["O", "1a", 0.7086, 0.7622, 0.7211], ["O", "1a", 0.7176, 0.226, 0.2217], ["O", "1a", 0.7186, 0.2599, 0.8973], ["O", "1a", 0.719, 0.0254, 0.3841], ["O", "1a", 0.7228, 0.5544, 0.5708], ["O", "1a", 0.7296, 0.2427, 0.0512], ["O", "1a", 0.7327, 0.7526, 0.5471], ["O", "1a", 0.733, 0.2305, 0.3942], ["O", "1a", 0.734, 0.7475, 0.8952], ["O", "1a", 0.7369, 0.227, 0.5496], ["O", "1a", 0.7378, 0.7385, 0.05], ["O", "1a", 0.7367, 0.7058, 0.2215], ["O", "1a", 0.7468, -0.0041, 0.7628], ["O", "1a", 0.7432, 0.729, 0.3939], ["O", "1a", 0.7496, 0.8999, 0.1589], ["O", "1a", 0.7523, 0.4663, 0.4318], ["O", "1a", 0.7573, 0.425, 0.8138], ["O", "1a", 0.7926, 0.3881, 0.2902], ["O", "1a", 0.8059, 0.9104, 0.6234], ["O", "1a", 0.8459, 0.0452, 0.1215], ["O", "1a", 0.8647, 0.5683, 0.7919], ["O", "1a", 0.8932, 0.0599, 0.6569], ["O", "1a", 0.8993, 0.4792, 0.9295], ["O", "1a", 0.8985, 0.5303, 0.3246], ["O", "1a", 0.8998, 0.964, 0.2625], ["O", "1a", 0.9289, 0.3961, 0.0712], ["O", "1a", 0.9476, 0.9246, 0.8738], ["O", "1a", 0.9638, 0.4067, 0.5374], ["O", "1a", 0.9716, 0.7386, 0.9713], ["O", "1a", 0.9707, 0.2159, 0.972], ["O", "1a", 0.9753, 0.2118, 0.4723], ["O", "1a", 0.9722, 0.8794, 0.3996], ["O", "1a", 0.9831, 0.2382, 0.6445], ["O", "1a", 0.9873, 0.228, 0.7989], ["O", "1a", 0.9876, 0.6929, 0.4726], ["O", "1a", 0.9941, 0.7275, 0.8002], ["O", "1a", 1, 0.7074, 0.6467], ["O", "1a", 0.9993, 0.1993, 0.1449]], "relaxed_in": "PBE", "starting_structure": "a measured one from the Crystallography Open Database", "before_relaxation": {"space_group": "P1", "cell": {"a": 8.844, "b": 12.735, "c": 15.25, "alpha": 89.93, "beta": 89.99, "gamma": 69.72}, "sites": [["Na", "1a", 0, 0, 0], ["Na", "1a", 0.0025, 0.5098, 0.6592], ["Na", "1a", 0.0174, 0.4469, 0.1992], ["Na", "1a", 0.0224, 0.9625, 0.5289], ["Na", "1a", 0.1113, 0.5504, 0.8976], ["Na", "1a", 0.1203, 0.9934, 0.7582], ["Na", "1a", 0.124, 0.4772, 0.4324], ["Na", "1a", 0.1764, 0.9208, 0.2933], ["Na", "1a", 0.472, 0.0388, 0.7917], ["Na", "1a", 0.5167, 0.4963, 0.934], ["Na", "1a", 0.5195, 0.9737, 0.256], ["Na", "1a", 0.5231, 0.4264, 0.3996], ["Na", "1a", 0.6191, 0.0129, 0.0351], ["Na", "1a", 0.6266, 0.5157, 0.694], ["Na", "1a", 0.6404, 0.9753, 0.5073], ["Na", "1a", 0.6527, 0.4481, 0.1559], ["Be", "1a", 0.0294, 0.8028, 0.8827], ["Be", "1a", 0.0321, 0.2748, 0.0568], ["Be", "1a", 0.0405, 0.2827, 0.5473], ["Be", "1a", 0.0571, 0.751, 0.3886], ["Be", "1a", 0.0942, 0.1981, 0.8851], ["Be", "1a", 0.1, 0.6957, 0.051], ["Be", "1a", 0.1042, 0.1602, 0.3929], ["Be", "1a", 0.1083, 0.6684, 0.5578], ["Be", "1a", 0.2859, 0.3081, 0.802], ["Be", "1a", 0.2971, 0.7875, 0.6321], ["Be", "1a", 0.3056, 0.2641, 0.3047], ["Be", "1a", 0.3092, 0.7814, 0.1414], ["Be", "1a", 0.3294, 0.1906, 0.6412], ["Be", "1a", 0.3289, 0.7095, 0.8042], ["Be", "1a", 0.3299, 0.1873, 0.1324], ["Be", "1a", 0.3536, 0.662, 0.2982], ["Be", "1a", 0.5298, 0.2902, 0.0581], ["Be", "1a", 0.5354, 0.7984, 0.8928], ["Be", "1a", 0.5425, 0.2648, 0.5514], ["Be", "1a", 0.5459, 0.7662, 0.3854], ["Be", "1a", 0.5873, 0.201, 0.8906], ["Be", "1a", 0.6022, 0.6788, 0.0479], ["Be", "1a", 0.6065, 0.6871, 0.557], ["Be", "1a", 0.6148, 0.1574, 0.3841], ["Be", "1a", 0.7879, 0.3041, 0.8077], ["Be", "1a", 0.8017, 0.7743, 0.1429], ["Be", "1a", 0.8032, 0.7953, 0.6339], ["Be", "1a", 0.8116, 0.2641, 0.302], ["Be", "1a", 0.8241, 0.706, 0.8007], ["Be", "1a", 0.8313, 0.1758, 0.1346], ["Be", "1a", 0.8325, 0.1986, 0.643], ["Be", "1a", 0.8495, 0.6652, 0.3087], ["B", "1a", 0.0581, 0.2491, 0.7201], ["B", "1a", 0.0668, 0.736, 0.7201], ["B", "1a", 0.0751, 0.2052, 0.2217], ["B", "1a", 0.0776, 0.719, 0.2201], ["B", "1a", 0.2983, 0.2576, 0.9704], ["B", "1a", 0.3018, 0.4925, 0.0885], ["B", "1a", 0.3069, 0.7564, 0.9718], ["B", "1a", 0.3118, 0.9954, 0.9335], ["B", "1a", 0.3141, 0.4692, 0.2566], ["B", "1a", 0.3169, 0.982, 0.1032], ["B", "1a", 0.3259, 0.9886, 0.6025], ["B", "1a", 0.3265, 0.2142, 0.4708], ["B", "1a", 0.3291, 0.7163, 0.4704], ["B", "1a", 0.3363, 0.9676, 0.4331], ["B", "1a", 0.3386, 0.4991, 0.7599], ["B", "1a", 0.3451, 0.4696, 0.5889], ["B", "1a", 0.56, 0.7553, 0.7199], ["B", "1a", 0.5625, 0.241, 0.722], ["B", "1a", 0.5708, 0.2164, 0.22], ["B", "1a", 0.585, 0.7037, 0.2192], ["B", "1a", 0.7959, 0.003, 0.8471], ["B", "1a", 0.8056, 0.2468, 0.9714], ["B", "1a", 0.8122, 0.749, 0.9709], ["B", "1a", 0.8126, 0.482, 0.5125], ["B", "1a", 0.8151, 0.2298, 0.4704], ["B", "1a", 0.8161, 0.9964, 0.678], ["B", "1a", 0.8167, 0.4661, 0.3471], ["B", "1a", 0.8209, 0.7303, 0.4698], ["B", "1a", 0.83, 0.973, 0.179], ["B", "1a", 0.8353, 0.499, 0.8435], ["B", "1a", 0.8389, 0.4804, 0.0116], ["B", "1a", 0.8614, 0.9582, 0.3486], ["O", "1a", 0, 0.7215, 0.1423], ["O", "1a", 0.0072, 0.1879, 0.2985], ["O", "1a", 0.0105, 0.701, 0.2976], ["O", "1a", 0.1843, 0.0297, 0.4107], ["O", "1a", 0.1979, 0.5389, 0.5634], ["O", "1a", 0.2043, 0.2634, 0.7195], ["O", "1a", 0.2068, 0.5687, 0.0318], ["O", "1a", 0.2081, 0.7584, 0.719], ["O", "1a", 0.2094, 0.0693, 0.8768], ["O", "1a", 0.2144, 0.2308, 0.2205], ["O", "1a", 0.2153, 0.273, 0.893], ["O", "1a", 0.2244, 0.2505, 0.0481], ["O", "1a", 0.2242, 0.735, 0.2226], ["O", "1a", 0.2254, 0.768, 0.8933], ["O", "1a", 0.2256, 0.7662, 0.0497], ["O", "1a", 0.2391, 0.735, 0.5465], ["O", "1a", 0.2398, 0.2351, 0.5467], ["O", "1a", 0.2416, 0.4859, 0.1728], ["O", "1a", 0.2447, 0.2201, 0.3927], ["O", "1a", 0.2468, 0.9201, 0.6258], ["O", "1a", 0.2545, 0.4376, 0.7924], ["O", "1a", 0.2555, 0.9848, 0.0178], ["O", "1a", 0.2571, 0.7049, 0.3931], ["O", "1a", 0.285, 0.3937, 0.311], ["O", "1a", 0.2996, 0.9064, 0.1613], ["O", "1a", 0.3532, 0.0625, 0.658], ["O", "1a", 0.3751, 0.5769, 0.8082], ["O", "1a", 0.3909, 0.0552, 0.1254], ["O", "1a", 0.3922, 0.9803, 0.5174], ["O", "1a", 0.4007, 0.4792, 0.6742], ["O", "1a", 0.4037, 0.5311, 0.2819], ["O", "1a", 0.4402, 0.8964, 0.3763], ["O", "1a", 0.4438, 0.3934, 0.5339], ["O", "1a", 0.452, 0.4222, 0.0659], ["O", "1a", 0.46, 0.2443, 0.972], ["O", "1a", 0.4625, 0.9301, 0.9092], ["O", "1a", 0.4704, 0.7326, 0.9692], ["O", "1a", 0.4804, 0.7574, 0.7976], ["O", "1a", 0.4844, 0.235, 0.7996], ["O", "1a", 0.4855, 0.713, 0.4713], ["O", "1a", 0.4882, 0.2256, 0.1429], ["O", "1a", 0.4914, 0.1917, 0.4707], ["O", "1a", 0.4961, 0.2211, 0.645], ["O", "1a", 0.4957, 0.7302, 0.6441], ["O", "1a", 0.5042, 0.1928, 0.2956], ["O", "1a", 0.5056, 0.7025, 0.1416], ["O", "1a", 0.51, 0.7018, 0.2974], ["O", "1a", 0.6881, 0.5491, 0.0326], ["O", "1a", 0.69, 0.071, 0.9044], ["O", "1a", 0.7025, 0.2645, 0.7218], ["O", "1a", 0.7059, 0.7716, 0.7191], ["O", "1a", 0.7174, 0.2304, 0.22], ["O", "1a", 0.7169, 0.267, 0.8955], ["O", "1a", 0.72, 0.0286, 0.382], ["O", "1a", 0.722, 0.5607, 0.5693], ["O", "1a", 0.7288, 0.2491, 0.05], ["O", "1a", 0.7309, 0.7604, 0.5451], ["O", "1a", 0.7321, 0.2351, 0.3921], ["O", "1a", 0.7324, 0.755, 0.8931], ["O", "1a", 0.7364, 0.2334, 0.5482], ["O", "1a", 0.7355, 0.7455, 0.0484], ["O", "1a", 0.7384, 0.7074, 0.2192], ["O", "1a", 0.7413, 0.0055, 0.7604], ["O", "1a", 0.7425, 0.7351, 0.3914], ["O", "1a", 0.745, 0.9058, 0.1601], ["O", "1a", 0.7489, 0.4701, 0.4306], ["O", "1a", 0.753, 0.4337, 0.8154], ["O", "1a", 0.7941, 0.3926, 0.2882], ["O", "1a", 0.806, 0.9188, 0.6212], ["O", "1a", 0.8453, 0.0487, 0.1197], ["O", "1a", 0.8631, 0.5754, 0.7892], ["O", "1a", 0.8957, 0.0671, 0.6572], ["O", "1a", 0.9011, 0.4884, 0.9285], ["O", "1a", 0.9014, 0.5335, 0.3259], ["O", "1a", 0.903, 0.9671, 0.2608], ["O", "1a", 0.9279, 0.4038, 0.0701], ["O", "1a", 0.9465, 0.9344, 0.8699], ["O", "1a", 0.9655, 0.4145, 0.534], ["O", "1a", 0.9684, 0.7486, 0.9699], ["O", "1a", 0.9691, 0.2234, 0.9701], ["O", "1a", 0.9747, 0.2181, 0.4702], ["O", "1a", 0.9746, 0.883, 0.3982], ["O", "1a", 0.9812, 0.247, 0.6426], ["O", "1a", 0.9853, 0.236, 0.7972], ["O", "1a", 0.9874, 0.6957, 0.471], ["O", "1a", 0.9923, 0.7348, 0.799], ["O", "1a", 0.9978, 0.714, 0.645], ["O", "1a", 0.9995, 0.2037, 0.1427]]}}, "values": {"volume_Å3_per_atom": 9.89, "density_g_per_cm3": 2.41, "formation_energy_eV_per_atom": -2.501, "band_gap_eV": 4.98, "least_direct_gap_eV": 4.98, "magnetic_order": "none"}, "measured": ["The calculation began from the structure of COD 4121298 (Journal of the American Chemical Society, 2013, doi:10.1021/ja410543w)."], "notes_on_the_results": {"notes": ["Relaxed Na₂Be₄(B₂O₅)(BO₃)₂: space group P1, 168 atoms in the primitive cell, 9.89 Å³ per atom, 2.41 g/cm³", "Neighbours: Na1 has 7 O (3 at 2.26 to 2.29 and 4 at 2.75 to 3.19 Å) and 2 Be at 3.05 and 3.13 Å [2 more O at 3.32 to 3.41 Å]. Na2 has 6 O (5 at 2.36 to 2.68 and 1 at 3.07 Å) and 1 Be at 2.97 Å [1 more O at 3.29 Å]. Na3 has 6 O (3 at 2.28 to 2.31 and 3 at 2.73 to 2.80 Å) [1 more O at 3.29 Å]. Na4 has 6 O at 2.36 to 2.89 Å [3 more O at 3.32 to 3.42 Å]. Na5 has 7 O (3 at 2.26 to 2.34 and 4 at 2.65 to 2.84 Å) [2 more O at 3.31 to 3.40 Å]. Na6 and Na13 have 7 O (4 at 2.31 to 2.62 and 3 at 2.93 to 3.04 Å) [more O from 3.27 Å]. Na7 has 7 O (5 at 2.33 to 2.76 and 2 at 3.13 to 3.14 Å) and 1 Be at 3.12 Å [1 more O at 3.31 Å]. Na8 has 7 O (6 at 2.30 to 2.62 and 1 at 3.00 Å) and 1 Be at 2.95 Å [2 more O at 3.30 to 3.33 Å]. Na9 and Na12 have 6 O at 2.28 to 2.86 Å [more O from 3.23 Å]. Na10 has 7 O (3 at 2.35 to 2.43 and 4 at 2.74 to 3.00 Å) [2 more O at 3.34 to 3.44 Å]. Na11 has 6 O (3 at 2.33 to 2.42 and 3 at 2.80 to 2.94 Å) [2 more O at 3.26 to 3.35 Å]. Na14 has 7 O (3 at 2.25 to 2.26 and 4 at 2.69 to 3.15 Å) and 1 Be at 3.02 Å [1 more O at 3.29 Å]. Na15 has 5 O (3 at 2.23 to 2.25 and 2 at 2.70 to 2.72 Å) [1 more O at 3.10 Å]. Na16 has 8 O at 2.36 to 3.12 Å and 1 Be at 3.03 Å [2 more O at 3.50 to 3.54 Å]. Be1 to Be32 have 4 O at 1.59 to 1.71 Å [BeO₄ tetrahedron, angles 104 to 118°]. B1 to B32 have 3 O at 1.36 to 1.41 Å. O1 to O3, O6, O11, O12, O14, O17, O38, O40, O43, O47, O51, O59 to O62, O64, O81, O83 and O88 have 1 B at 1.37 to 1.39 Å and 2 Be at 1.63 to 1.69 Å. O4, O7, O25, O26, O31, O36, O54, O55 and O67 have 1 B at 1.36 to 1.37 Å, 1 Be at 1.59 to 1.61 Å and 2 Na (1 at 2.25 to 2.30 and 1 at 2.68 to 3.00 Å). O5, O20, O28, O34, O48, O65, O72, O74, O78 and O82 have 1 B at 1.37 to 1.38 Å, 1 Be at 1.59 to 1.62 Å and 2 Na at 2.31 to 2.60 Å. O8, O10, O16, O23, O35, O37, O41, O42, O45, O52, O53, O56, O80 and O84 to O86 have 1 B at 1.38 to 1.39 Å, 2 Be at 1.64 to 1.71 Å and 1 Na at 2.72 to 3.04 Å. O9, O24, O27, O49, O68 and O71 have 1 B at 1.37 to 1.38 Å, 1 Be at 1.61 to 1.62 Å and 3 Na (1 at 2.31 to 2.37 and 2 at 2.63 to 2.94 Å). O13, O39, O44, O57, O58, O79 and O87 have 1 B at 1.38 to 1.39 Å, 2 Be at 1.64 to 1.70 Å and 1 Na at 2.53 to 2.70 Å. O15, O19, O46 and O50 have 1 B at 1.38 Å, 2 Be at 1.63 to 1.69 Å and 1 Na at 3.12 to 3.19 Å. O18, O22, O29, O30, O63, O66, O73 and O75 have 2 B at 1.40 to 1.41 Å (132 to 142° apart) and 1 Na at 2.23 to 2.37 Å. O21 has 1 B at 1.36 Å, 1 Be at 1.60 Å and 2 Na at 2.26 and 3.07 Å. O32, O69, O70, O76 and O77 have 1 B at 1.36 to 1.37 Å, 1 Be at 1.60 to 1.62 Å and 2 Na (1 at 2.25 to 2.33 and 1 at 2.56 to 2.65 Å). O33 has 1 B at 1.36 Å, 1 Be at 1.59 Å and 1 Na at 2.28 Å. The shortest Be–Be distance is 2.76 Å, Na–B 2.77 Å and Na–Na 3.32 Å.", "DFT ends in this structure both from the starting structure and from a learned potential's guess.", "Formation energy: −2.501 eV per atom, from bcc Na (space group Im-3m), hcp Be (space group P6_3/mmc), α-rhombohedral B (space group R-3m) and O₂ molecules.", "Magnetism: no moments survive from a start with parallel spins.", "Band gap (PBE): 4.98 eV, direct, at Γ."]}, "run_times": {"this_calculation": ["The learned potential PET-MAD, first guess at the structure, which DFT may not use (168 atoms): 5.6 min on 4 vCPUs (AMD EPYC).", "PBE single point, 3 runs (168 atoms): from 57 s (8 k-points, spin-polarised) to 2.7 min (32 k-points) on 16 vCPUs (AMD EPYC), summing to 4.7 min.", "PBE relaxation, 2 runs (168 atoms): 40 s (6 k-points, 5 steps) and 1.9 min (8 k-points, 7 steps) on 16 vCPUs.", "PBE single point with band energies, 2 runs (168 atoms, 8 k-points): 45 s (bands at 7 k-points) and 2.5 min (bands at 36 k-points) on 16 vCPUs (AMD EPYC).", "Together these used 3.2 vCPU-hours."]}}